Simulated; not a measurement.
{"step": "SiFI2* → SiI2* + F*", "face": "TaSi₂(10-12)", "about": "Part of a network of reactions for the thermal atomic layer deposition of TaSi2 on itself. The slab was cut from the crystal at rev-vdW-DF2's lattice (a = 4.800, c = 6.586 Å), and is 7.6 Å thick, with its lowest 52% of atoms held and Si outermost. In rev-vdW-DF2 it had the lowest surface energy of 24 endings of 6 low-index faces that aren't polar, each in its smallest cell, at chemical potentials midway between those of the film's equilibria with its two neighbouring solids. In rev-vdW-DF2's tests of this slab with Cl, CO and an adatom, a finer k-mesh than the energies' moved an energy of adsorption by up to 0.009 eV (0.6%), a wider cell (where the site was the same) by 0.01 eV (0.7%), and more held layers by 0.06 eV (3.8%), where the percentages are of those energies' mean size.", "method": "Plane-wave PAW DFT in our DFT code. rev-vdW-DF2 made the structures and vibrations, from starts that learned potentials proposed, and r²SCAN+rVV10, optB88-vdW and RPBE are single points on those structures. optB88-vdW is close kin to rev-vdW-DF2, so their agreement shows little, and RPBE has no dispersion, so it binds large fragments too weakly. A star marks what is adsorbed. Each fragment is alone in its cell on a clean face, where a film that grows is crowded and rough. Energies are electronic, with no zero-point energy unless they say so. The slab is Ta27Si60, with its lowest 45 atoms held, in a cell of 1.53 nm² by 25 Å, with a dipole correction. Its k-mesh is 2×2 shifted for structures and 3×3 shifted for energies, which are extrapolated from a Gaussian smearing of 0.2 eV. Each energy had a search for lower electronic states. rev-vdW-DF2's also tested for a magnet, and the other methods have spin only where it found one. Wavenumbers are with the slab held still, so by the reduced mass the stretch of a bond to one of its atoms is too low, by up to about half where that atom is much the lighter. Reactants and products are each at their lowest found, and apart, from runs that aren't among those timed here. Atoms count as bonded within 1.22 times the sum of their covalent radii plus 0.1 Å, and hollows of different stacking aren't told apart.", "search": "The learned potential PET-MAD began 18 scans and 40 guesses with the bonds half made, and refined the lowest, which it also tried at 24 other places. Another learned potential climbed from 32 copies of the lowest tops. DFT tried 3 of the lowest paths, and a lower one may exist. Moves between sites and conformers are taken to be faster than the step. One calculator jumped between all these structures, which is the likely cause of any warning on its trajectory's energy.", "known_errors": ["Against 15 barriers of small molecules on Ru, Rh, Ir and NiAl, derived from measurements (three are those of functionals that match molecular beams, one of them RPBE), the mean absolute error was 0.41 eV (46% of the mean size) in rev-vdW-DF2, 0.50 (55%) in r²SCAN+rVV10, 0.35 (39%) in optB88-vdW and 0.16 (18%) in RPBE. On average rev-vdW-DF2 put the 7 from the gas 0.56 eV (77%) too low, the 5 splittings on the surface 0.29 eV (31%) too low and the 3 recombinations 0.28 eV (22%) too high. In rev-vdW-DF2, 29 differences between them of over 0.2 eV (0.87 on average) were 58% off, and 86% had the right sign. So rev-vdW-DF2 missed our pass mark (0.2 eV and 25%, with differences under 50% off and 85% right in sign). RPBE met it. Trends between faces are barely tested. No measured case had a halogen, a precursor or a large ligand, or was on Mo or a silicide.", "A random 162 steps were searched again on PET-MAD alone, about three times as hard and from another seed. In rev-vdW-DF2 its top was over 0.1 eV lower (about 14% of a typical barrier) in 24, and that much higher in 11. Only 10 of the lower ones were converged saddles that lead to the products, and those were at most 0.5 eV lower.", "As a test of the program alone, VASP made r²SCAN+rVV10 single points on the same structures for 1099 steps of smaller fragments without spin. Its barriers differed from our DFT code's by a mean 0.004 eV (0.6% of their mean size), and by at most 0.03."], "outcome": "The top is a saddle that was converged on DFT's forces, with a negative curvature along its mode. DFT relaxations from its two sides gave the structures before and after it. Those could stop at 0.05 eV/Å, so either may be a shelf and no true minimum.", "top_above_the_reactants_eV": {"rev-vdW-DF2": 0.57, "r²SCAN+rVV10": 0.62, "optB88-vdW": 0.58, "RPBE": 0.57, "range": "0.05 eV, 9% of their mean size (0.05 eV without RPBE)"}, "reaction_energy_eV": {"rev-vdW-DF2": 0.27, "r²SCAN+rVV10": 0.27, "optB88-vdW": 0.29, "RPBE": 0.16, "range": "0.13 eV, 53% of their mean size (0.02 eV without RPBE)", "signs": "agree"}, "rates": {"about": "By transition-state theory, at kT/h over the highest in free energy of the top and the two sides, with no tunnelling, diffusion or count of equivalent paths. Where two fragments meet, a constant is per site, and is to be multiplied by both coverages. The adsorbate's atoms vibrate harmonically on a rigid slab, with imaginary modes and those under 50 cm⁻¹ raised to that, which understates the entropy of what is loosely bound.", "°C": [200, 300, 400], "forward": {"rev-vdW-DF2_zero_point_change_to_the_top_eV": -0.03, "rev-vdW-DF2_prefactor_over_the_top_at_300_°C_per_s": "3.8e+12", "log10_rate_constant_per_s": {"rev-vdW-DF2": [6.7, 7.8, 8.5], "r²SCAN+rVV10": [6.2, 7.3, 8.1], "optB88-vdW": [6.6, 7.7, 8.4], "RPBE": [6.8, 7.8, 8.6], "range": [0.6, 0.5, 0.5], "range_without_RPBE": [0.5, 0.5, 0.4]}}, "backward": {"rev-vdW-DF2_zero_point_change_to_the_top_eV": -0.01, "rev-vdW-DF2_prefactor_over_the_top_at_300_°C_per_s": "3.1e+12", "log10_rate_constant_per_s": {"rev-vdW-DF2": [9.4, 10.0, 10.4], "r²SCAN+rVV10": [8.9, 9.5, 10.0], "optB88-vdW": [9.4, 10.0, 10.4], "RPBE": [8.3, 9.1, 9.6], "range": [1.1, 0.9, 0.8], "range_without_RPBE": [0.5, 0.5, 0.4]}}}, "in_rev-vdW-DF2": {"apart": {"SiFI2*": "Si to 1 Ta; I to 1 Si and 1 Ta", "F*": "F to 1 Si", "SiI2*": "I to 1 Ta; Si to 1 Si and 1 Ta"}, "along_the_path": {"before": {"eV_against_the_top_on_the_structures_mesh": -0.55, "parting_F1–Si2_Å": 1.62, "bonded": "Si to 1 Ta; I to 1 Si and 1 Ta"}, "top": {"eV_against_the_top_on_the_structures_mesh": 0.0, "parting_F1–Si2_Å": 2.16, "bonded": "F to 1 Si; Si to 1 Si and 1 Ta; I to 1 Ta"}, "after": {"eV_against_the_top_on_the_structures_mesh": -0.15, "parting_F1–Si2_Å": 3.02, "bonded": "F to 1 Si; Si to 1 Si and 1 Ta; I to 1 Ta"}}, "at_the_top": {"bonds_to_the_slab_Å": {"F1–Si(s)": [1.76], "Si2–Ta(s)": [2.48], "Si2–Si(s)": [2.92], "I3–Ta(s)": [3.16]}, "own_bonds_Å": {"F1–Si2": 2.16, "Si2–I3": 2.59, "Si2–I4": 2.47}, "bader_charge_e": -0.84, "bader_charges_e": {"F1": -0.89, "Si2": 0.84, "I3": -0.37, "I4": -0.42}, "work_function_eV": {"clean": 4.94, "with_it": 4.81}, "d_band_centre_of_the_bonded_atoms_when_clean_eV": 0.62, "largest_move_of_a_slab_atom_Å": 0.19, "wavenumbers_cm-1": "146i 25 30 43 63 64 108 128 179 286 402 437", "structure_Å": "F1 0.00 0.00 1.75; Si2 1.72 1.30 1.58; I3 0.32 3.44 1.98; I4 2.66 0.70 3.78; Si(s) -0.13 -0.35 0.03; Ta(s) 2.24 0.87 -0.81; Ta(s) 0.81 3.78 -1.13"}}, "run_times": ["a search for a fragment's poses with the learned potential PET-MAD (91 atoms): 434 s on 16 vCPUs (AMD EPYC).", "a search for a step's saddles with the learned potential PET-MAD (91 atoms): 1,653 s on 16 vCPUs (AMD EPYC).", "rev-vdW-DF2 search for a saddle and its ends in our DFT code, with the learned potential PET-MAD choosing the steps, 2 runs (91 atoms): 611 to 1,202 s each on 16 vCPUs (AMD EPYC).", "rev-vdW-DF2 relaxation of a slab in our DFT code (87 atoms): 36 s on 16 vCPUs (AMD EPYC).", "rev-vdW-DF2 single point on a slab in our DFT code, with a search for lower electronic states, 3 runs (87 to 91 atoms): 24 to 328 s each on 16 vCPUs (AMD EPYC).", "r²SCAN+rVV10 single point on a slab in our DFT code, with a search for lower electronic states, 2 runs (87 to 91 atoms): 135 to 455 s each on 16 vCPUs (AMD EPYC, Intel Xeon).", "optB88-vdW single point on a slab in our DFT code, with a search for lower electronic states, 2 runs (87 to 91 atoms): 43 to 61 s each on 16 vCPUs (AMD EPYC).", "RPBE single point on a slab in our DFT code, with a search for lower electronic states, 2 runs (87 to 91 atoms): 48 to 139 s each on 16 vCPUs (AMD EPYC, Intel Xeon).", "searches for saddles and their ends with a learned potential, and not DFT (91 atoms): 40 s on one shared H100.", "rev-vdW-DF2 force constants of an adsorbate by finite differences in our DFT code (91 atoms): 606 s on 16 vCPUs (AMD EPYC)."]}